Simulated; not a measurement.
{"title": "A matched pair for the selective deposition of HfO₂: Hf(NMe₂)₄, with SiH₃(nBu) as the inhibitor, on Ru(0001) and on HfO₂", "precursor": "Hf(NMe₂)₄ [tetrakis(dimethylamido)hafnium]", "inhibitor": "SiH₃(nBu) [butylsilane]", "series": ["Selective deposition: Hf(NMe₂)₄ [tetrakis(dimethylamido)hafnium], after each inhibitor, on two surfaces. The first is bare Ru(0001), and the second is amorphous HfO₂ with 6.7 OH per nm²"], "method": "Plane-wave PAW DFT, on periodic slabs. Learned potentials quenched any glass and proposed the poses and paths, and r²SCAN+rVV10 refined the lowest, so it gives the structures, bond lengths and charges. The other functionals' energies are single points on those structures, with hybrids only where the slab has a gap. A lower pose or path may exist, and only a few sorts of first reaction were searched. On a layer those were up to three sorts at what is left of the surface, and one attack on the inhibitor.", "known_errors": "Such calculations failed our test of whether they predict a measured selectivity. A kinetic rule, which we fixed beforehand, turned their energies into a call of growth on one surface, on the other, or with no selectivity. It was right for 22 of 50 published cases (44%), where always saying “no selectivity” is right for 25. Of the 25 selective cases it got 6 and had 3 backwards, and it called 9 of the other 25 selective. Where all the functionals agreed it was right for 19 of 38. On 24 further cases it got 11, as does that same guess. This tests the slabs, the energies and that rule together, and says nothing of any one energy's accuracy. The simpler comparisons of rates that are given here weren't tested themselves, and neither they nor the methods' agreement should be read as a forecast of whether or where a film grows. Each surface is one small, ideal patch, which is taken to stay as it is. A rate is that of the most reactive site that was found, however scarce, so a face with few such sites can seem as reactive as one with many. Steps, grain boundaries, dirt, later reactions, the precursor's decomposition in the gas and the growth of nuclei are left out, so a ratio of first steps' rates isn't a film's selectivity. This method's transition states missed our check against measurements: r²SCAN+rVV10 put 18 of 19, mostly of small molecules on silicon and metals, lower against the gas than experiments do, and was off by 0.38 eV on average (76% of their mean size, or 3.7 decades in a rate at 250 °C), and rev-vdW-DF2 by 0.30 eV (59%). A second check judged r²SCAN+rVV10's mean errors by pass marks that we fixed beforehand. Its measurements are mostly of small molecules, and its desorptions mostly of weakly bound ones, near 200 K. The 55 free-energy barriers to desorption from metals were 22% off, mostly too high, which passes, but is no better than guessing one value for all (rev-vdW-DF2 was 30% off, mostly too low, and misses). Without Au and Ag r²SCAN+rVV10's error is 32%, which would miss. The 31 on bare oxides and graphite were 18% off, which passes (rev-vdW-DF2 was 29% off, and misses). The 20 prefactors of desorption were 1.5 decades off, mostly too high, which only just passes, but is no better than guessing one value for all. The 16 free-energy barriers to a first reaction on metals were 26% off, mostly too low, which misses (rev-vdW-DF2 was 26% off, mostly too low, and misses). The 14 free-energy barriers to a layer's decomposition on metals were 51% off, mostly too high, which misses, and is no better than guessing one value for all (rev-vdW-DF2 was 50% off, and misses). The worst was four times too high, in a perfect layer that left its fragments no free site, and 3 more layers gave no value. The 10 chances that a precursor reacts at a collision were 4.2 decades off, too high in 8, which misses, and is no better than guessing one value for all (rev-vdW-DF2 was 4.0 decades off, too high in 8, and misses). About half of those references are our estimates from the dose that saturates a face, whereas the calculation is for its best site. The 12 chances that H₂ or CH₄ reacts at a collision with a metal were 1.6 decades off, too high in 12, which passes (rev-vdW-DF2 was 1.0 decades off, too high in 10, and passes). The 43 full layers' densities were 27% off, which misses. On metals the outcome was right for 42 of 43 molecules that react on heating, and 18 of 27 that leave whole, which misses. Another 5 of its slowest cases hadn't ended. No rate was checked for a precursor of Mo, Ru or Hf, on a native oxide, or for any precursor on a layer.", "definitions": "Energies are electronic ones, in eV, with no zero-point term. A binding energy, a top and a reaction energy count from the surface and the molecule apart, and are negative where they lie lower. A reaction's top is its highest saddle, or what stands in for one, and its products may lie higher still. Its barrier is that top above the whole molecule's bound state, as it's given. No barrier was searched between that state and the gas or a path's start, so the desorption barrier is taken as the binding's size. A reaction's values are those of the site where its path was followed, and its product may lie lower at another. A table of the fastest reaction's rates takes each method's own fastest at each temperature. But on a layer each reaction's way in from the gas was followed too, and gives the top where it's the harder step. A layer's loss counts from the intact layer, with any co-reactant apart. It's that of one of the better-held molecules, so a weaker one may go sooner, and the last ones later. A method that has no value for it is given r²SCAN+rVV10's in the fates. Those and the uptakes are a freshly dosed layer's, before any co-reactant. A star marks what is bound to the surface, and ·H a molecule or ligand that has taken up a hydrogen.", "rates": {"about": "Rates are by transition-state theory, from each named method's energies on r²SCAN+rVV10's structures, with a value for each temperature. The spread is the range of the methods' logarithms. rev-vdW-DF2 and optB88-vdW are close kin, so their agreement shows little. Gases are ideal, with their translation, rigid rotation, symmetry number and spin. Calculated vibrations are r²SCAN+rVV10's harmonic ones, of the whole molecule and of the surface's light atoms that it engages. A small imaginary one counts as real, and any under 50 cm⁻¹ is raised to that. Estimated vibrations come from a rule of ours, which turns a gas's rigid motions into soft vibrations and is fitted to calculated ones, so their prefactors are only typical ones. On 919 calculated states, most of them outside that fit, it misses the free energy's thermal part by 12% on average (about 13-fold in a rate at 280 °C), and by far more with bulky ligands, so it's shifted to match a like calculated state where there is one. For a bulky precursor that is bonded or reacting on an insulator's layer, that shift instead comes from fits of ours to how tightly its structure is held, made on about 4,000 calculated states. With each face left out in turn, they miss those states' thermal part by 5% on average (about threefold in a rate at 250 °C). They're less sure in the most crowded states, and at a top that is no saddle. On a conductor's layer the same fits are used, and are less sure, since they were made on insulators. They're corrected there by half of their mean miss on the clean face, for that precursor or else for others. Every site is taken to cover 0.2 nm², to match the calculated one, to ignore its neighbours and to trap each molecule that strikes it while it's empty. Desorption follows from that by detailed balance. “At once” marks a constant over kT/h, about 10¹³ s⁻¹, where this theory fails and no spread is given. A reaction's rate is how fast an unreacted site is converted for good, if that were its only reaction. A product can fall back until its by-product leaves, or until a further step uses it up, which is assumed to take a second. Only the time that a site spends unreacted is counted, so a rate can exceed that step's. An H atom that splits off an arriving molecule on a metal is assumed not to return. The rate includes the wait for a molecule, so it can't exceed the collisions, and methods that all reach that limit may still differ on the barrier. Tunnelling, other conformers and a weakly bound molecule's free gliding are left out, so the spread isn't the whole error. These are single steps on an ideal face, and not rates of growth.", "celsius": [150, 250, 350], "pressures_Pa": {"precursor": 10, "inhibitor": 100}}, "surfaces": {"Ru(0001)": {"is": "bare Ru(0001)", "work_function_eV": {"r²SCAN+rVV10": 5.15}}, "HfO₂": {"is": "amorphous HfO₂ with 6.7 OH per nm²", "note": "This is one patch of 1.2 nm² of one glass, whose sites differ from each other and from other patches'.", "slab's_band_edges_from_the_vacuum_eV": {"r²SCAN+rVV10": {"highest_filled": -5.69, "lowest_empty": -1.4}, "HSE06-D3(BJ)": {"highest_filled": -6.39, "lowest_empty": -1.07}}}}, "precursor_on_the_clean_surfaces": {"Ru(0001)": {"cell": "1.01 nm², 64 atoms before the gas, 3×3 k-points and 510 eV", "doubts": ["Some of these results are doubtful; see the notes after them."], "whole_molecule": {"held_by": "3 bonds between its Hf and the face's Ru and 3 bonds between its N and the face's Ru", "shortest_distances_Å": {"its Hf to the face's Ru": 2.85, "its N to the face's Ru": 2.22}, "its_most_stretched_bond": "Hf–N, by 5%", "bader_charge_of_the_bound_molecule_e": 0.01, "binding_energy_eV": {"r²SCAN+rVV10": -4.0, "rev-vdW-DF2": -3.24, "optB88-vdW": -3.21, "spread": "0.79 eV (20%)"}, "vibrations": "calculated", "desorption": {"log10_rate_constant_per_second": {"r²SCAN+rVV10": [-23.9, -14.8, -8.6], "rev-vdW-DF2": [-14.8, -7.4, -2.5], "optB88-vdW": [-14.5, -7.2, -2.3], "spread": [9.4, 7.6, 6.3]}}}, "fastest_reaction_by_r²SCAN+rVV10_at_250_C": {"equation": "Hf(NMe₂)₄ → C₈H₂₃HfN₄* + H*, by C–H scission", "doubts": ["Some of these results are doubtful; see the notes after them."], "sort": "scission of one of its C–H bonds", "lengths_at_its_top_Å": {"C–H, parting": 1.52}, "bader_charge_of_the_gas's_atoms_at_its_end_e": -0.48, "reaction_energy_eV": {"r²SCAN+rVV10": -4.51, "rev-vdW-DF2": -3.7, "optB88-vdW": -3.55, "spread": "0.96 eV (21%)"}, "vibrations": "calculated", "notes_on_the_results": {"doubts": ["On its path the molecule comes near its periodic image, so the values include that contact."]}}, "other_reactions": [{"equation": "Hf(NMe₂)₄ → Hf(NMe₂)₃* + NMe₂*", "doubts": ["Some of these results are doubtful; see the notes after them."], "r²SCAN+rVV10": {"reaction_energy_eV": -3.94}, "notes_on_the_results": {"doubts": ["At 250 °C its product mostly falls back.", "On its path the molecule comes near its periodic image, so the values include that contact."]}}], "notes_on_the_results": {"doubts": ["The bound molecule comes within 2.8 Å of its periodic image, so its energy includes that contact."]}}, "HfO₂": {"cell": "1.19 nm², 105 atoms before the gas, 1×1 k-points and 540 eV", "doubts": ["Some of these results are doubtful; see the notes after them."], "whole_molecule": {"held_by": "1 bond between its Hf and the face's O, 1 bond between its N and the face's Hf and 1 hydrogen bond between its N and the face's H", "shortest_distances_Å": {"its Hf to the face's O": 2.13, "its N to the face's Hf": 2.33, "its N to the face's H": 1.88}, "its_most_stretched_bond": "Hf–N, by 11%", "bader_charge_of_the_bound_molecule_e": 0.07, "binding_energy_eV": {"r²SCAN+rVV10": -2.19, "rev-vdW-DF2": -1.83, "optB88-vdW": -2.14, "HSE06-D3(BJ)": -2.18, "ωB97M-V": -2.24, "spread": "0.41 eV (19%)"}, "vibrations": "calculated", "desorption": {"log10_rate_constant_per_second": {"r²SCAN+rVV10": [-2.5, 2.2, 5.5], "rev-vdW-DF2": [1.7, 5.7, 8.3], "optB88-vdW": [-1.9, 2.7, 5.9], "HSE06-D3(BJ)": [-2.4, 2.3, 5.5], "ωB97M-V": [-3.2, 1.7, 5.0], "spread": [4.9, 4.0, 3.3]}}}, "fastest_reaction_by_r²SCAN+rVV10_at_250_C": {"equation": "O–H* + Hf(NMe₂)₄ → O–Hf(NMe₂)₃* + HNMe₂", "doubts": ["Some of these results are doubtful; see the notes after them."], "sort": "exchange of its NMe₂ with the face's O–H", "lengths_at_its_top_Å": {"O–H, parting": 1.1, "H–N, forming": 1.5, "Hf–O, forming": 2.56}, "desorption_barrier_of_the_by_product_eV": {"r²SCAN+rVV10": 1.08, "rev-vdW-DF2": 0.94, "optB88-vdW": 1.08, "HSE06-D3(BJ)": 0.92, "ωB97M-V": 1.17, "spread": "0.25 eV (23%)"}, "vibrations": "calculated and estimated", "notes_on_the_results": {"doubts": ["Another proposed path, which might be lower, came to nothing in DFT."]}}, "other_reactions": [{"equation": "Hf(NMe₂)₄ → HfC₈H₂₄N₄(H)*, with what it took from the face in brackets", "no_result": "DFT followed it, but its top, its product or its rate was unsound, so its values are left out. As calculated it wasn't clearly faster than those that are given, though it might be."}, {"equation": "Hf(NMe₂)₄ → Hf(NMe₂)₃* + NMe₂*", "no_result": "DFT followed it, but its top, its product or its rate was unsound, so its values are left out. As calculated it wasn't clearly faster than those that are given, though it might be."}], "notes_on_the_results": {"doubts": ["The face has rearranged under the bound molecule, in that 1 of its Hf–O bonds parted. The binding includes that, and no barrier to it was searched for."]}}}, "inhibitor_on_the_clean_surfaces": {"Ru(0001)": {"cell": "1.01 nm², 64 atoms before the gas, 3×3 k-points and 510 eV", "whole_molecule": "No adsorbed state in which it stays whole is given.", "fastest_reaction_by_r²SCAN+rVV10_at_250_C": {"equation": "SiH₃(nBu) → SiH₂(nBu)* + H*", "doubts": ["Some of these results are doubtful; see the notes after them."], "sort": "scission of its Si–H bond", "bader_charge_of_the_gas's_atoms_at_its_end_e": 0.16, "reaction_energy_eV": {"r²SCAN+rVV10": -4.11, "rev-vdW-DF2": -3.54, "optB88-vdW": -3.3, "spread": "0.81 eV (20%)"}, "vibrations": "calculated", "notes_on_the_results": {"doubts": ["No barrier was found on the path to its product, so its rate is an upper limit."]}}, "other_reactions": [{"equation": "SiH₃(nBu) → C₄H₁₁Si* + H*, by C–H scission", "r²SCAN+rVV10": {"reaction_energy_eV": -2.97}}], "notes_on_the_results": {"doubts": ["No bound state of the whole molecule was found, as the poses that DFT relaxed reacted."]}}, "HfO₂": {"cell": "1.19 nm², 105 atoms before the gas, 1×1 k-points and 540 eV", "whole_molecule": {"held_by": "no bond or hydrogen bond, going by distances", "shortest_distances_Å": {"its H to the face's Hf": 2.43}, "bader_charge_of_the_bound_molecule_e": 0.0, "binding_energy_eV": {"r²SCAN+rVV10": -0.85, "rev-vdW-DF2": -0.7, "optB88-vdW": -0.96, "HSE06-D3(BJ)": -1.05, "ωB97M-V": -0.94, "spread": "0.35 eV (41%)"}, "vibrations": "calculated", "desorption": {"log10_prefactor_per_second_at_250_C": 17.3, "log10_rate_constant_per_second": {"r²SCAN+rVV10": [8.4, 10.1, 11.3], "rev-vdW-DF2": [10.1, 11.5, 12.4], "optB88-vdW": [7.1, 9.0, 10.3], "HSE06-D3(BJ)": [6.0, 8.1, 9.6], "ωB97M-V": [7.3, 9.3, 10.5], "spread": [3.4, 2.8]}}}, "fastest_reaction_by_r²SCAN+rVV10_at_250_C": {"equation": "O–H* + SiH₃(nBu) → O–SiH₂(nBu)* + H₂", "doubts": ["Some of these results are doubtful; see the notes after them."], "sort": "exchange of its H with the face's O–H", "lengths_at_its_top_Å": {"O–H, parting": 1.1, "Si–H, parting": 1.72, "H–H, forming": 1.17, "Si–O, forming": 1.66}, "reaction_energy_with_the_by_product_in_the_gas_eV": {"r²SCAN+rVV10": -1.33, "rev-vdW-DF2": -1.16, "optB88-vdW": -1.36, "HSE06-D3(BJ)": -1.38, "ωB97M-V": -1.3, "spread": "0.22 eV (17%)"}, "the_same_with_the_product_settled_to_a_lower_form_which_the_rates_do_not_use_eV": {"r²SCAN+rVV10": -1.46, "rev-vdW-DF2": -1.28, "optB88-vdW": -1.54, "HSE06-D3(BJ)": -1.54, "ωB97M-V": -1.51, "spread": "0.26 eV (18%)"}, "desorption_barrier_of_the_by_product_eV": {"r²SCAN+rVV10": 0.08, "rev-vdW-DF2": 0.08, "optB88-vdW": 0.1, "HSE06-D3(BJ)": 0.1, "ωB97M-V": 0.09, "spread": "0.02 eV"}, "vibrations": "calculated", "log10_prefactor_per_second_at_250_C": 10.9, "notes_on_the_results": {"doubts": ["Another proposed path, which might be lower, came to nothing in DFT."]}}, "other_reactions": [{"equation": "SiH₃(nBu) → SiH₂(nBu)* + H*, with one of the face's OH pulled off it and onto the Si in the product's settled form, so that the unit has no bond to the face", "doubts": ["Some of these results are doubtful; see the notes after them."], "r²SCAN+rVV10": {"reaction_energy_eV": -0.22}, "notes_on_the_results": {"doubts": ["At 250 °C its product mostly falls back.", "Its product is a neutral SiC₄H₁₂O with no bond to the face, which could desorb. That wasn't calculated, so its rate isn't that of anything's staying, and leaves out any escape before that product falls back.", "Its reaction energy is that of a lower form of the product, to which no way was calculated."]}}]}}, "inhibitor_layers": {"Ru(0001)": {"form": "a layer of SiC₄H₁₀ from SiH₃(nBu), held by Si–Ru bonds (SiH₃(nBu) → SiC₄H₁₀* + H₂)", "molecules_in_the_cell": 10, "molecules_per_nm2": 6.3, "height_Å": 7.8, "bonds_to_the_face": {"Si–Ru": {"for_each_molecule": 3.0, "mean_Å": 2.36}}, "share_of_the_face_hidden_from_above": 1.0, "widest_opening_from_above_Å": 0.0, "widest_opening_with_one_missing_Å": 0.6, "energy_of_adding_the_first_eV": {"r²SCAN+rVV10": -2.83, "rev-vdW-DF2": -2.51, "optB88-vdW": -2.39, "spread": "0.44 eV (16%)"}, "loss_by_heat": {"equation": "SiC₄H₁₀* + SiC₄H₉* + H* → Si₂C₄H₁₁* + C₄H₉*", "doubts": ["Some of these results are doubtful; see the notes after them."], "reaction_energy_eV": {"r²SCAN+rVV10": 2.08, "rev-vdW-DF2": 1.89, "optB88-vdW": 1.96, "spread": "0.19 eV (9%)"}, "vibrations": "calculated and estimated", "log10_rate_of_crossing_its_top_per_molecule_per_second": {"r²SCAN+rVV10": [-16.7, -10.9, -7.0], "rev-vdW-DF2": [-13.9, -8.7, -5.1], "optB88-vdW": [-14.7, -9.4, -5.7], "spread": [2.8, 2.2, 1.9]}, "notes_on_the_results": {"doubts": ["By r²SCAN+rVV10 at 250 °C its product mostly falls back, so its rate of crossing is an upper limit on its decomposing by this path.", "In SiC₄H₁₀* + SiC₄H₉* + H* → Si₂C₄H₁₁* + C₄H₉* nothing was followed to the gas. Its products lie where the path ended, which may be far above their lowest places. So the molecule may decompose nearly as fast as it crosses that top."]}}}, "HfO₂": {"form": "a layer of SiC₄H₁₁ from SiH₃(nBu), held by Si–O bonds, in place of some of the face's H (SiH₃(nBu) + H* → SiC₄H₁₁* + H₂)", "molecules_in_the_cell": 5, "molecules_per_nm2": 4.2, "height_Å": 6.0, "bonds_to_the_face": {"Si–O": {"for_each_molecule": 1.0, "mean_Å": 1.65}}, "share_of_the_face_hidden_from_above": 0.97, "widest_opening_from_above_Å": 1.0, "widest_opening_with_one_missing_Å": 1.7, "face's_protons_left_in_the_cell": {"O–H": 3}, "energy_of_adding_the_first_eV": {"r²SCAN+rVV10": -1.6, "rev-vdW-DF2": -1.43, "optB88-vdW": -1.68, "HSE06-D3(BJ)": -1.64, "ωB97M-V": -1.64, "spread": "0.25 eV (16%)"}, "notes_on_the_results": {"doubts": ["By r²SCAN+rVV10 this form wouldn't be taken up in 100 s at 100 Pa and then stay for a second, between 100 and 300 °C, so the layer may not form."]}}}, "precursor_on_a_full_layer": {"Ru(0001)": {"cell": "1.57 nm², with 250 atoms in the slab and its layer, 2×2 k-points and a cutoff of 510 eV", "whole_molecule": {"held_by": "no bond or hydrogen bond, going by distances", "shortest_distances_Å": {"its Hf to an inhibitor's H": 3.46}, "height_of_its_Hf_above_the_undisturbed_layer's_highest_heavy_atom_Å": 4.1, "bader_charge_of_the_bound_molecule_e": 0.02, "binding_energy_eV": {"r²SCAN+rVV10": -0.67, "rev-vdW-DF2": -0.58, "optB88-vdW": -0.87, "spread": "0.29 eV (43%)"}, "vibrations": "estimated", "desorption": {"log10_rate_constant_per_second": {"r²SCAN+rVV10": [12.5, "at once", "at once"], "rev-vdW-DF2": ["at once", "at once", "at once"], "optB88-vdW": [10.1, 11.8, 13.0]}}}, "notes_on_the_results": {"doubts": ["The search met a form of the layer that lies 0.47 eV below the one that it was given, and its energies count from that."]}}, "HfO₂": "It wasn't calculated, since this layer isn't shown to stay at any of these temperatures, by any of the methods."}, "precursor_on_a_layer_with_one_molecule_missing": {"Ru(0001)": {"cell": "1.57 nm², with 235 atoms in the slab and its layer, 2×2 k-points and a cutoff of 510 eV", "whole_molecule": {"held_by": "no bond or hydrogen bond, going by distances", "shortest_distances_Å": {"its Hf to an inhibitor's H": 2.98}, "height_of_its_Hf_above_the_undisturbed_layer's_highest_heavy_atom_Å": 3.5, "bader_charge_of_the_bound_molecule_e": 0.02, "binding_energy_eV": {"r²SCAN+rVV10": -0.63, "rev-vdW-DF2": -0.55, "optB88-vdW": -0.84, "spread": "0.29 eV (46%)"}, "vibrations": "estimated", "desorption": {"log10_rate_constant_per_second": {"r²SCAN+rVV10": ["at once", "at once", "at once"], "rev-vdW-DF2": ["at once", "at once", "at once"], "optB88-vdW": [10.4, 12.1, "at once"]}}}, "notes_on_the_results": {"doubts": ["The search met a form of the layer that lies 0.75 eV below the one that it was given, and its energies count from that."]}}, "HfO₂": "It wasn't calculated, since this layer isn't shown to stay at any of these temperatures, by any of the methods."}, "comparison": {"about": "These are calculated steps on ideal slabs, and no forecast of whether or where a film grows, even where the methods agree. A rule that we built on such steps called 22 of 50 published cases of selective deposition rightly (44%), where always saying “no selectivity” gets 25. What follows comes from the same states as the rates above. The precursor's uptake is how often an empty site gains it for at least a second. Where the bound molecule stays that long, every collision is assumed to count, less any that a calculated saddle before that state turns back. Otherwise it's the collisions times the chance of its likeliest reaction that leaves its central atom there. It has a range where a product can fall back or carry that atom off, or where the whole molecule, if it ignored its neighbours, would fill most sites but leaves within a second, as the further step that uses that state up takes a second or no time. Where r²SCAN+rVV10 has a by-product leave within that second, its calculated exit is the further step, and gives no range. By our own criterion the inhibitor stays where a lone molecule takes the layer's form within 100 s at 100 Pa, and then can't return to the gas within a second. A form that loses an H to a metal, or an acidic one to a bare metallic nitride's N or a metal's adsorbed O (whose hop to the metal is assumed), stays instead unless it's over 0.2 eV uphill in free energy, with that H adsorbed or gone as H₂ at 0.1 Pa, and always where we lack the H's energy. The layer is then taken to be complete, unless heat removes one of its molecules, or takes one over the top of a scission on a metal (other than a β hydrogen's), within a second, which may only thin it, and the precursor then has no rate. Nor has it where a form that wouldn't last crosses such a top, or loses one of two fragments other than H, sooner than it returns to the gas. Otherwise, where no form stays the surface is taken to be clean, though a few molecules may still break there, and where only another form does, whose layer wasn't calculated, the precursor has no rate. A layer is full by our own cut-off on what a further molecule gains, and a missing molecule's site is as it was before the inhibitor came. Further bonds, cross-links and reactions of a molecule's leftover ligands are left out, and only a few sorts of loss were searched. A form that has given off a by-product is assumed not to return, though on a hydroxylated oxide it might, by taking a neighbouring OH's proton.", "the_inhibitor's_fate": {"Ru(0001)": {"r²SCAN+rVV10": ["stays", "stays", "stays"], "rev-vdW-DF2": ["stays", "stays", "stays"], "optB88-vdW": ["stays", "stays", "stays"]}, "HfO₂": {"r²SCAN+rVV10": ["reacts too slowly to stay", "reacts too slowly to stay", "reacts too slowly to stay"], "rev-vdW-DF2": ["reacts too slowly to stay", "reacts too slowly to stay", "reacts too slowly to stay"], "optB88-vdW": ["reacts too slowly to stay", "reacts too slowly to stay", "reacts too slowly to stay"], "HSE06-D3(BJ)": ["reacts too slowly to stay", "reacts too slowly to stay", "reacts too slowly to stay"], "ωB97M-V": ["reacts too slowly to stay", "reacts too slowly to stay", "reacts too slowly to stay"]}}, "log10_of_the_precursor's_uptake_on_Ru(0001)_over_that_on_HfO₂": {"without the inhibitor": {"r²SCAN+rVV10": [0.0, 0.0, 0.0], "rev-vdW-DF2": [0.0, 0.0, 0.2], "optB88-vdW": [0.0, 0.0, 0.0], "spread": [0.0, 0.0, 0.2]}}, "at_250_C": {"the inhibitor": "By r²SCAN+rVV10, on Ru(0001) the inhibitor stays, and on HfO₂ it reacts too slowly to stay. On Ru(0001) each of its molecules keeps a reactive group on its Si, whose further reactions are left out. On Ru(0001) no rate is given for the layer's loss by H₂O. On HfO₂ the inhibitor would react in about 10^3.6 s, so a longer dose or a slightly lower barrier would leave some of it.", "without the inhibitor": "By r²SCAN+rVV10, on Ru(0001) the precursor binds by 4.0 eV and stays, and is assumed to be taken up at every collision, which is an upper limit, as any barrier on its way in is left out. On HfO₂ the precursor is taken up by reacting (O–H* + Hf(NMe₂)₄ → O–Hf(NMe₂)₃* + HNMe₂), at about 10^4 s⁻¹. Its calculated uptake is within tenfold on the two by all 3 methods. It's over 1 s⁻¹ on both by all 3 methods."}}, "run_times": {"about": "Measured hours of all the calculations that this pair draws on, most of which other records share. A card is a GPU.", "programs": ["dft", "dft", "PET-MAD-S 1.6.0", "simple-dftd3 1.7"], "r²SCAN+rVV10": {"core_hours": 1457.93}, "rev-vdW-DF2": {"core_hours": 156.97}, "optB88-vdW": {"core_hours": 175.73}, "HSE06-D3(BJ)": {"core_hours": 103.95, "card_hours": 0.07}, "ωB97M-V": {"core_hours": 373.34, "card_hours": 0.16}, "searches, and other runs": {"core_hours": 774.15, "card_hours": 0.26}}}